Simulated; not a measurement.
{"formula": "PbSiH2F8", "space_group": "C2/m", "property": "spin–orbit splittings at the band edges", "method": {"name": "r²SCAN with spin–orbit coupling", "program": "dft", "known_error": "In our tests on 11 semiconductors with no atom heavier than tellurium, r²SCAN's split-off energies were typically 5% under the measured ones (in Carrier and Wei, arXiv:cond-mat/0403409), while its gaps are usually too narrow, and its spin splittings have had only one test against measurement (Sakano et al., arXiv:1205.3005)."}, "notes": ["The bands, and so the gap, were made self-consistent with spin–orbit coupling, with no atom moved.", "The crystal has an inversion, which with time reversal keeps every level twofold, so no band's spins are split.", "Coordinates of k are in the reciprocal axes of the conventional cell.", "The remaining notes are on the crystal's structure and ground state.", "Without spin–orbit coupling, the gap in r²SCAN+rVV10 of a halide of Tl or Pb is typically about 10% too narrow.", "With spin–orbit coupling a gap in r²SCAN+rVV10 is usually too narrow, so it needn't be nearer the real one than the gap without."], "structure": {"cell": {"a": 8.26, "b": 5.081, "c": 6.791, "beta": 103.78}, "sites": [["Pb", "2a", 0, 0, 0], ["Si", "2c", 0, 0, 0.5], ["H", "4i", 0.2825, 0, 0.7613], ["F", "4i", 0.2116, 0, 0.5589], ["F", "4i", 0.315, 0, 0.9147], ["F", "8j", -0.0034, 0.2315, 0.3203]], "relaxed_in": "r²SCAN+rVV10", "starting_structure": "a calculated one from the Alexandria database"}, "values": {"r²SCAN_gap_without_the_coupling_eV": 5.37, "r²SCAN_gap_with_the_coupling_eV": 4.87, "valence_top_at": "zone-boundary point k = (0.5, 0.5, −0.5)", "conduction_bottom_at": "zone-boundary point k = (1, 0, 0)", "valence_spin_splitting_meV": 0, "valence_spin_splitting_coefficient_α_eV_Å": 0, "conduction_spin_splitting_meV": 0, "conduction_spin_splitting_coefficient_α_eV_Å": 0}, "ground_state": {"method": "r²SCAN+rVV10", "program": "dft", "energy_above_hull_meV_per_atom": 71, "magnetic_order": "none"}, "notes_on_the_results": {"notes": ["Without the coupling, neither edge is a threefold level that lies clear of the other bands, so no split-off energy is given."]}, "run_times": {"this_property": ["r²SCAN single point, 2 runs (12 atoms): 9 s (75 k-points) and 15 s (288 k-points) on 4 vCPUs (Intel Xeon).", "r²SCAN single point with band energies (12 atoms, 75 k-points, bands at 150 k-points): 6 s on 16 vCPUs (Intel Xeon).", "r²SCAN single point with band energies, 2 runs (12 atoms, 75 k-points): 8 s (bands at 11 k-points) and 11 s (bands at 56 k-points) on 4 vCPUs (Intel Xeon).", "r²SCAN+SOC single point with band energies (12 atoms, 75 k-points, with a search for the band edges over many further k-points): 7 s on 16 vCPUs (Intel Xeon).", "Together these used 6.3 vCPU-minutes."]}}